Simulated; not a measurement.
{"formula": "Pb2NdAl3O8", "space_group": "Pn-3m", "property": "infrared spectrum", "method": {"name": "r²SCAN, from the harmonic vibrations at Γ and the Born charges", "program": "our DFT code", "known_error": "In our tests of r²SCAN on 200 measured infrared and Raman lines of 41 crystals, half of the frequencies were within 1.6% and nine in ten within 7%, soft ones worst, but no intensity was compared with a measurement; none of those tests used our PAW files with 4f in the core."}, "notes": ["Only a few kinds of bond are examined in naming a mode's motion, so it may also stretch others.", "The lines are at their harmonic, transverse frequencies. Stability away from Γ wasn't calculated. Intensities are areas, averaged over directions and for a mole of the formula as it's written. A relative one has the largest as 100, and is null where symmetry forbids the line. Only the main shares of the kinetic energy are given.", "The values leave out spin–orbit coupling.", "The remaining notes are on the crystal's structure and ground state.", "Nd is calculated as trivalent, with its 4f electrons held in the core, so their moment and levels are left out. Its PAW file is pslibrary's, regenerated with an added f projector that was set by agreement with VASP.", "The gap in r²SCAN is usually too narrow, but the 4f levels that are left out, above all Pr's and Tb's, can really lie inside a wide gap, and make the real one narrower still.", "With spin–orbit coupling a gap in r²SCAN is usually too narrow, so it needn't be nearer the real one than the gap without.", "The ground state's values with spin–orbit coupling are our DFT code's without it, plus the changes that VASP finds in r²SCAN, since our DFT code can't add it with our PAW files that hold 4f electrons in the core."], "caution": "The crystal's structure or ground state is in some doubt; see the notes after the results.", "structure": {"origin_choice": 2, "cell": {"a": 9.546}, "sites": [["Pb", "8e", 0.3827, 0.3827, 0.3827], ["Nd", "4b", 0, 0, 0], ["Al", "12f", 0.5, 0.25, 0.75], ["O", "8e", 0.1418, 0.1418, 0.1418], ["O", "24k", 0.0938, 0.0938, 0.7635]], "relaxed_in": "r²SCAN", "starting_structure": "a measured one from the Crystallography Open Database"}, "values": {"infrared_active_lines": 13, "strongest_line_cm-1": 339, "its_intensity_km_per_mol": 4557, "total_intensity_km_per_mol": 9729, "highest_polar_longitudinal_frequency_cm-1": 936, "lines": [{"frequency_cm-1": 43, "symmetry": "T1u", "relative_intensity": 1, "raman_active": false, "kinetic_energy": "Pb 35%, Nd 31%, O 25%"}, {"frequency_cm-1": 49, "symmetry": "T2u", "relative_intensity": null, "raman_active": false, "kinetic_energy": "Pb 90%"}, {"frequency_cm-1": 50, "symmetry": "T2g", "relative_intensity": null, "raman_active": true, "kinetic_energy": "Pb 92%"}, {"frequency_cm-1": 52, "symmetry": "T1g", "relative_intensity": null, "raman_active": false, "kinetic_energy": "Pb 96%"}, {"frequency_cm-1": 70, "symmetry": "T1u", "relative_intensity": 2, "raman_active": false, "kinetic_energy": "O 72%"}, {"frequency_cm-1": 77, "symmetry": "Eu", "relative_intensity": null, "raman_active": false, "kinetic_energy": "Pb 86%"}, {"frequency_cm-1": 81, "symmetry": "Eg", "relative_intensity": null, "raman_active": true, "kinetic_energy": "Pb 100%"}, {"frequency_cm-1": 87, "symmetry": "A2u", "relative_intensity": null, "raman_active": false, "kinetic_energy": "O 73%, Nd 21%"}, {"frequency_cm-1": 88, "symmetry": "T1u", "relative_intensity": 0, "raman_active": false, "kinetic_energy": "Pb 74%, Nd 19%"}, {"frequency_cm-1": 104, "symmetry": "T1g", "relative_intensity": null, "raman_active": false, "kinetic_energy": "O 68%, Al 31%"}, {"frequency_cm-1": 105, "symmetry": "T2g", "relative_intensity": null, "raman_active": true, "kinetic_energy": "O 78%, Pb 15%"}, {"frequency_cm-1": 111, "symmetry": "T2g", "relative_intensity": null, "raman_active": true, "kinetic_energy": "Pb 88%"}, {"frequency_cm-1": 115, "symmetry": "T2u", "relative_intensity": null, "raman_active": false, "kinetic_energy": "Nd 90%"}, {"frequency_cm-1": 128, "symmetry": "A2u", "relative_intensity": null, "raman_active": false, "kinetic_energy": "Pb 68%, O 19%"}, {"frequency_cm-1": 133, "symmetry": "Eu", "relative_intensity": null, "raman_active": false, "kinetic_energy": "Nd 85%"}, {"frequency_cm-1": 136, "symmetry": "T1u", "relative_intensity": 15, "raman_active": false, "kinetic_energy": "Nd 51%, O 36%"}, {"frequency_cm-1": 149, "symmetry": "A1g", "relative_intensity": null, "raman_active": true, "kinetic_energy": "Pb 99%"}, {"frequency_cm-1": 165, "symmetry": "T1u", "relative_intensity": 0, "raman_active": false, "kinetic_energy": "Nd 62%, Pb 22%, O 16%"}, {"frequency_cm-1": 166, "symmetry": "T2u", "relative_intensity": null, "raman_active": false, "kinetic_energy": "O 75%, Al 25%"}, {"frequency_cm-1": 182, "symmetry": "A2u", "relative_intensity": null, "raman_active": false, "kinetic_energy": "Nd 61%, Pb 27%"}, {"frequency_cm-1": 193, "symmetry": "T1g", "relative_intensity": null, "raman_active": false, "kinetic_energy": "O 58%, Al 42%"}, {"frequency_cm-1": 197, "symmetry": "T2g", "relative_intensity": null, "raman_active": true, "kinetic_energy": "O 84%, Al 15%"}, {"frequency_cm-1": 199, "symmetry": "A2g", "relative_intensity": null, "raman_active": false, "kinetic_energy": "Al 76%, O 24%"}, {"frequency_cm-1": 220, "symmetry": "Eg", "relative_intensity": null, "raman_active": true, "kinetic_energy": "O 100%"}, {"frequency_cm-1": 223, "symmetry": "T1u", "relative_intensity": 0, "raman_active": false, "kinetic_energy": "O 84%"}, {"frequency_cm-1": 245, "symmetry": "T2u", "relative_intensity": null, "raman_active": false, "kinetic_energy": "O 94%"}, {"frequency_cm-1": 259, "symmetry": "Eu", "relative_intensity": null, "raman_active": false, "kinetic_energy": "O 99%"}, {"frequency_cm-1": 263, "symmetry": "T2u", "relative_intensity": null, "raman_active": false, "kinetic_energy": "O 72%, Al 26%"}, {"frequency_cm-1": 263, "symmetry": "T1g", "relative_intensity": null, "raman_active": false, "kinetic_energy": "O 95%"}, {"frequency_cm-1": 280, "symmetry": "T1u", "relative_intensity": 0, "raman_active": false, "kinetic_energy": "O 99%"}, {"frequency_cm-1": 284, "symmetry": "T2g", "relative_intensity": null, "raman_active": true, "kinetic_energy": "O 91%"}, {"frequency_cm-1": 305, "symmetry": "Eg", "relative_intensity": null, "raman_active": true, "kinetic_energy": "O 100%"}, {"frequency_cm-1": 310, "symmetry": "Eu", "relative_intensity": null, "raman_active": false, "kinetic_energy": "Al 63%, O 37%"}, {"frequency_cm-1": 313, "symmetry": "A1g", "relative_intensity": null, "raman_active": true, "kinetic_energy": "O 100%"}, {"frequency_cm-1": 319, "symmetry": "Eu", "relative_intensity": null, "raman_active": false, "kinetic_energy": "O 85%"}, {"frequency_cm-1": 332, "symmetry": "T1g", "relative_intensity": null, "raman_active": false, "kinetic_energy": "O 66%, Al 34%"}, {"frequency_cm-1": 339, "symmetry": "T1u", "relative_intensity": 100, "raman_active": false, "kinetic_energy": "O 84%"}, {"frequency_cm-1": 356, "symmetry": "T2g", "relative_intensity": null, "raman_active": true, "kinetic_energy": "O 91%"}, {"frequency_cm-1": 378, "symmetry": "T1g", "relative_intensity": null, "raman_active": false, "kinetic_energy": "Al 50%, O 50%"}, {"frequency_cm-1": 380, "symmetry": "T2u", "relative_intensity": null, "raman_active": false, "kinetic_energy": "O 64%, Al 36%"}, {"frequency_cm-1": 385, "symmetry": "T1u", "relative_intensity": 2, "raman_active": false, "kinetic_energy": "O 68%, Al 31%"}, {"frequency_cm-1": 389, "symmetry": "T2g", "relative_intensity": null, "raman_active": true, "kinetic_energy": "O 84%"}, {"frequency_cm-1": 397, "symmetry": "Eg", "relative_intensity": null, "raman_active": true, "kinetic_energy": "O 95%"}, {"frequency_cm-1": 402, "symmetry": "Eu", "relative_intensity": null, "raman_active": false, "kinetic_energy": "O 97%"}, {"frequency_cm-1": 411, "symmetry": "A2u", "relative_intensity": null, "raman_active": false, "kinetic_energy": "O 96%"}, {"frequency_cm-1": 415, "symmetry": "T1u", "relative_intensity": 2, "raman_active": false, "kinetic_energy": "O 95%"}, {"frequency_cm-1": 431, "symmetry": "A1g", "relative_intensity": null, "raman_active": true, "kinetic_energy": "O 100%"}, {"frequency_cm-1": 485, "symmetry": "T2g", "relative_intensity": null, "raman_active": true, "kinetic_energy": "O 91%"}, {"frequency_cm-1": 486, "symmetry": "Eg", "relative_intensity": null, "raman_active": true, "kinetic_energy": "Al 85%"}, {"frequency_cm-1": 497, "symmetry": "A2u", "relative_intensity": null, "raman_active": false, "kinetic_energy": "O 96%"}, {"frequency_cm-1": 497, "symmetry": "T2u", "relative_intensity": null, "raman_active": false, "kinetic_energy": "Al 66%, O 34%"}, {"frequency_cm-1": 543, "symmetry": "T2g", "relative_intensity": null, "raman_active": true, "kinetic_energy": "O 54%, Al 45%"}, {"frequency_cm-1": 548, "symmetry": "A1g", "relative_intensity": null, "raman_active": true, "kinetic_energy": "O 100%"}, {"frequency_cm-1": 557, "symmetry": "A2u", "relative_intensity": null, "raman_active": false, "kinetic_energy": "Al 96%"}, {"frequency_cm-1": 568, "symmetry": "T1u", "relative_intensity": 10, "raman_active": false, "kinetic_energy": "Al 89%"}, {"frequency_cm-1": 585, "symmetry": "T1g", "relative_intensity": null, "raman_active": false, "kinetic_energy": "Al 92%", "motion": "stretches Al–O"}, {"frequency_cm-1": 654, "symmetry": "T1u", "relative_intensity": 6, "raman_active": false, "kinetic_energy": "Al 84%, O 15%", "motion": "stretches Al–O"}, {"frequency_cm-1": 662, "symmetry": "T2g", "relative_intensity": null, "raman_active": true, "kinetic_energy": "Al 72%, O 28%", "motion": "stretches Al–O"}, {"frequency_cm-1": 848, "symmetry": "A2g", "relative_intensity": null, "raman_active": false, "kinetic_energy": "O 76%, Al 24%", "motion": "stretches Al–O"}, {"frequency_cm-1": 866, "symmetry": "T1g", "relative_intensity": null, "raman_active": false, "kinetic_energy": "O 76%, Al 24%", "motion": "stretches Al–O"}, {"frequency_cm-1": 887, "symmetry": "T1u", "relative_intensity": 74, "raman_active": false, "kinetic_energy": "O 75%, Al 25%", "motion": "stretches Al–O"}, {"frequency_cm-1": 905, "symmetry": "T2u", "relative_intensity": null, "raman_active": false, "kinetic_energy": "O 78%, Al 22%", "motion": "stretches Al–O"}, {"frequency_cm-1": 922, "symmetry": "Eu", "relative_intensity": null, "raman_active": false, "kinetic_energy": "O 80%, Al 20%", "motion": "stretches Al–O"}, {"frequency_cm-1": 927, "symmetry": "A1u", "relative_intensity": null, "raman_active": false, "kinetic_energy": "O 100%", "motion": "stretches Al–O"}, {"frequency_cm-1": 936, "symmetry": "T1g", "relative_intensity": null, "raman_active": false, "kinetic_energy": "O 75%, Al 25%", "motion": "stretches Al–O"}, {"frequency_cm-1": 943, "symmetry": "Eg", "relative_intensity": null, "raman_active": true, "kinetic_energy": "O 90%", "motion": "stretches Al–O"}, {"frequency_cm-1": 973, "symmetry": "T2g", "relative_intensity": null, "raman_active": true, "kinetic_energy": "O 80%, Al 20%", "motion": "stretches Al–O"}, {"frequency_cm-1": 973, "symmetry": "T2u", "relative_intensity": null, "raman_active": false, "kinetic_energy": "O 80%, Al 20%", "motion": "stretches Al–O"}]}, "ground_state": {"method": "r²SCAN", "program": "our DFT code", "energy_above_hull_meV_per_atom": 16, "magnetic_order_without_4f_moments": "none"}, "notes_on_the_results": {"notes": ["By symmetry, the optical modes are 4A1g + 6Eg + 11T2g, seen in Raman spectra alone; 13T1u, seen in infrared spectra alone; and A1u + 2A2g + 6A2u + 7Eu + 9T1g + 9T2u, seen in neither.", "The Born charges, as means over directions and each element's atoms, are 2.68 for Pb, 4.06 for Nd, 2.58 for Al and −2.15 for O. A line's dipole needn't follow from the mean Born charges, since their principal values run from 2.19 to 3.67 for Pb, from 1.94 to 3.16 for Al and from −2.94 to −1.64 for O. A flat surface's strongest phonon polariton, at which the permittivity is −1, lies at 924 cm⁻¹, and most of its motion is that of lines of higher frequency than the one at 339 cm⁻¹.", "The remaining notes are on the crystal's structure and ground state.", "The ground state's band edges weren't searched for again with spin–orbit coupling, so its gap with that may be too wide."]}, "run_times": {"this_property": ["Our DFT code, r²SCAN DFPT Γ-point phonons, permittivity and Born charges with their ground state (56 atoms, 3×3×3 k-mesh): 61 min on 16 vCPUs (Intel Xeon)."]}}